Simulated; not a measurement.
{"formula": "PON", "space_group": "I2_12_12_1", "property": "Raman spectrum", "method": {"name": "harmonic modes at Γ, from force constants, Born charges and Raman tensors by perturbation theory in r²SCAN, with Placzek's formula for a powder's areas at 532 nm and 300 K, off resonance", "program": "The DFT code, with our own scripts for the modes, their symmetries and their areas", "known_error": "In our tests on 40 insulators, half of 110 measured Raman lines were met within 1.4%, and nine in ten within 7%; the line of largest area was the one that is measured strongest in 8 of 10 crystals (whose spectra we took from memory), and no efficiency was set against a measured one."}, "notes": ["Strongest means of largest area. Widths aren't calculated, and a narrow line may stand taller.", "Only a few kinds of bond are examined in naming a mode's motion, so it may also stretch others.", "Stability away from Γ wasn't calculated.", "The remaining notes are on the crystal's structure and ground state.", "The gap in r²SCAN is typically 20 to 30% too narrow, by our tests."], "structure": {"cell": {"a": 4.449, "b": 4.777, "c": 7.024}, "sites": [["P", "4c", 0, 0.25, 0.1391], ["O", "4b", 0.25, 0.3749, 0], ["N", "4a", 0.144, 0, 0.25]], "relaxed_in": "r²SCAN", "starting_structure": "a calculated one from the Materials Project"}, "values": {"lines_allowed_by_symmetry": 15, "strongest_line_cm-1": 465, "strongest_line_percent_of_area": 72, "strongest_line_efficiency_1e-9_per_cm_per_sr": 180, "total_efficiency_1e-9_per_cm_per_sr": 250, "lines": [{"frequency_cm-1": 229, "symmetry": "B2", "area_percent_of_strongest": 10, "kinetic_energy_and_motion": "N 82%, O 17%"}, {"frequency_cm-1": 231, "symmetry": "B3", "area_percent_of_strongest": 4, "kinetic_energy_and_motion": "O 84%"}, {"frequency_cm-1": 441, "symmetry": "B1", "area_percent_of_strongest": "<1", "kinetic_energy_and_motion": "O 57%, N 43%"}, {"frequency_cm-1": 465, "symmetry": "A", "area_percent_of_strongest": 100, "kinetic_energy_and_motion": "O 75%, N 25%"}, {"frequency_cm-1": 485, "symmetry": "B1", "area_percent_of_strongest": "<1", "kinetic_energy_and_motion": "N 41%, P 32%, O 27%"}, {"frequency_cm-1": 513, "symmetry": "B3", "area_percent_of_strongest": "<1", "kinetic_energy_and_motion": "P 56%, N 38%"}, {"frequency_cm-1": 532, "symmetry": "B2", "area_percent_of_strongest": "<1", "kinetic_energy_and_motion": "P 52%, O 32%, N 16%"}, {"frequency_cm-1": 549, "symmetry": "A", "area_percent_of_strongest": 13, "kinetic_energy_and_motion": "N 61%, P 20%, O 19%"}, {"frequency_cm-1": 752, "symmetry": "B2", "area_percent_of_strongest": 2, "kinetic_energy_and_motion": "P 75%, O 24%; stretches P–O"}, {"frequency_cm-1": 813, "symmetry": "A", "area_percent_of_strongest": 6, "kinetic_energy_and_motion": "P 80%"}, {"frequency_cm-1": 919, "symmetry": "B3", "area_percent_of_strongest": "<1", "kinetic_energy_and_motion": "O 71%, P 29%; stretches P–O"}, {"frequency_cm-1": 933, "symmetry": "B3", "area_percent_of_strongest": 1, "kinetic_energy_and_motion": "P 60%, N 27%; stretches P–N"}, {"frequency_cm-1": 973, "symmetry": "B1", "area_percent_of_strongest": "<1", "kinetic_energy_and_motion": "O 84%; stretches P–O"}, {"frequency_cm-1": 1258, "symmetry": "B2", "area_percent_of_strongest": "<1", "kinetic_energy_and_motion": "N 78%, P 21%; stretches P–N"}, {"frequency_cm-1": 1283, "symmetry": "B1", "area_percent_of_strongest": "<1", "kinetic_energy_and_motion": "N 91%; stretches P–N"}], "optical_modes_by_where_symmetry_allows_them": {"Raman": "3A", "Raman and infrared": "4B1 + 4B2 + 4B3"}, "mean_electronic_permittivity": 3.04}, "ground_state": {"method": "r²SCAN", "program": "dft", "energy_above_hull_meV_per_atom": 0, "magnetic_order": "none"}, "notes_on_the_results": {"notes": ["In the vibration at 465 cm⁻¹, with the largest move of an atom taken as 0.1 Å, the first-order changes of length include +0.03 Å for P–N (1.56 Å long) and +0.04 Å for P–O (1.60 Å long).", "Polar modes are given at their transverse frequencies, with only the Raman area that is scattered within about 15 cm⁻¹ of those. Their longitudinal and oblique waves scatter at other frequencies, up to 1466 cm⁻¹, and are left out of the lines, the total and the shares."]}, "run_times": {"this_property": ["r²SCAN DFPT Γ-point phonons, permittivity and Born charges with their ground state (6 atoms, 5×5×5 k-mesh, further k-points of its own for the field's response): 19 s on 4 vCPUs (AMD EPYC).", "r²SCAN DFPT Raman tensors and χ⁽²⁾ with their ground state (6 atoms, 4×4×4 k-mesh, further k-points of its own for the field's response): 5 s on 16 vCPUs (Intel Xeon 6975P-C).", "Together these used 2.6 vCPU-minutes."]}}